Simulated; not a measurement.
{"material": "amorphous Si₀.₉P₀.₁O₂.₀₅ on SiGe", "family": "amorphous insulators on silicon, germanium and other cubic channels", "design": {"channel": "SiGe", "host": "Si", "guest": "P", "share": 0.1, "nitrogen": 0}, "what": "one cell of amorphous Si₀.₉P₀.₁O₂.₀₅", "formula": "O78P4Si34", "method": "Quenched from the melt with the learned potential PET-MAD, which also gave the vibrations, and relaxed with its cell in r²SCAN (our DFT code). The gap with vibrations is from one snapshot, so its difference from the gap at rest is noisy. A gap is at Γ. It passes over one filled level for every 20 anions, and up to as many empty ones that are spread over fewer than ten atoms. The optical permittivity is from r²SCAN in VASP.", "check_against_measurements": {"summary": "This method failed its check, against internal photoemission from one group on 12 channels and photoemission from seven groups on silicon. Between channels, a change in the insulator's conduction edge over the channel's valence edge was 0.68 eV off (root mean square), where 0.5 was allowed and predicting no change gives 0.70. A change of insulator was 0.69 eV off for electrons, against 0.64, and 0.87 for holes, against 0.92. Without silica, both were about twice as far off as predicting no change. Against internal photoemission, the conduction edges of insulators other than silica lay 0.5 eV too low on silicon, on average, and 0.5 eV too high on germanium. Barriers for holes were 0.7 eV too high on average, and Al₂O₃'s and HfO₂'s on silicon 0.9 to 2.3 eV too high. Nine of the alloy channels weren't compared, SiGe among them. The channel's gap, which the barrier for electrons subtracts, is unchecked, as are the density, the permittivity and the bonds.", "properties": {}}, "caveats": ["By our own rule, a cell is partly crystallised if its cations' strongest Bragg peak is over half a perfect crystal's. Glassy ones have 0.15 to 0.4 of it, and some lie between.", "The hybrid's gaps of these glasses can miss those of real films by about 2 eV either way. Silica's is 9.9 eV against a measured 8.9 (Afanas'ev and Stesmans, 2000)."], "quench_ps": 13.8, "partly_crystallised": false, "density_g_cm3": 2.284, "optical_permittivity_zz": 2.161, "gap_ev": {"r2scan": 5.921, "hse06": 7.013, "dielectric_dependent_pbe0": 9.98, "dielectric_dependent_pbe0_with_vibrations": 9.944}, "cations": {"P": {"anions_around": 4.0, "median_bond_angstrom": 1.57}, "Si": {"anions_around": 4.0, "median_bond_angstrom": 1.618}}, "largest_force_left_ev_angstrom": 0.013, "structure_from_learned_potential": {"lattice_angstrom": [[11.873, 0.0, 0.0], [0.0, 11.873, 0.0], [0.0, 0.0, 11.873]], "sites_fractional": [["Si", 0.7167, 0.4163, 0.8954], ["O", 0.2296, 0.9169, 0.1272], ["O", 0.7354, 0.4061, 0.0292], ["O", 0.4092, 0.519, 0.7395], ["O", 0.5103, 0.6937, 0.4775], ["O", 0.0805, 0.967, 0.9654], ["Si", 0.0859, 0.4889, 0.3984], ["P", 0.9042, 0.7102, 0.1435], ["O", 0.2903, 0.3346, 0.6808], ["Si", 0.6054, 0.7894, 0.456], ["O", 0.5354, 0.6741, 0.8216], ["O", 0.0732, 0.3733, 0.474], ["Si", 0.213, 0.2432, 0.0277], ["O", 0.2878, 0.9067, 0.9188], ["O", 0.2452, 0.1319, 0.1039], ["O", 0.6168, 0.3301, 0.8635], ["O", 0.7261, 0.767, 0.8153], ["Si", 0.1265, 0.6476, 0.0799], ["O", 0.8666, 0.1194, 0.7039], ["O", 0.2317, 0.0575, 0.5294], ["Si", 0.3048, 0.4872, 0.0375], ["Si", 0.9483, 0.3955, 0.8034], ["O", 0.7148, 0.0575, 0.5576], ["O", 0.1433, 0.7559, 0.0004], ["Si", 0.5182, 0.2526, 0.9128], ["Si", 0.4126, 0.6192, 0.8304], ["O", 0.7799, 0.4477, 0.2426], ["O", 0.6532, 0.8103, 0.3278], ["O", 0.9386, 0.7388, 0.8058], ["O", 0.6736, 0.2637, 0.1946], ["O", 0.3433, 0.2268, 0.4301], ["O", 0.8553, 0.9313, 0.2993], ["O", 0.9541, 0.1477, 0.9461], ["O", 0.3819, 0.5006, 0.5285], ["Si", 0.3008, 0.2479, 0.788], ["Si", 0.337, 0.866, 0.7991], ["O", 0.3517, 0.5194, 0.1614], ["O", 0.352, 0.6284, 0.3486], ["O", 0.2953, 0.7007, 0.5502], ["Si", 0.2716, 0.5708, 0.258], ["Si", 0.6648, 0.6472, 0.7924], ["O", 0.0025, 0.2968, 0.7249], ["Si", 0.2028, 0.0331, 0.1925], ["O", 0.9815, 0.3707, 0.9324], ["O", 0.0934, 0.7044, 0.6662], ["O", 0.7172, 0.7559, 0.5249], ["Si", 0.5595, 0.9975, 0.8444], ["P", 0.4728, 0.2351, 0.4018], ["O", 0.9334, 0.2659, 0.3479], ["O", 0.9084, 0.9962, 0.0985], ["P", 0.6486, 0.0126, 0.0605], ["Si", 0.8433, 0.8358, 0.8026], ["Si", 0.9712, 0.2645, 0.0179], ["Si", 0.3899, 0.6294, 0.478], ["O", 0.9869, 0.5215, 0.7656], ["Si", 0.9778, 0.648, 0.7132], ["O", 0.8941, 0.6428, 0.6056], ["O", 0.4076, 0.2992, 0.8519], ["Si", 0.9882, 0.1718, 0.6728], ["Si", 0.7675, 0.6341, 0.5584], ["Si", 0.9507, 0.0128, 0.9712], ["O", 0.3839, 0.5539, 0.9478], ["Si", 0.2469, 0.1293, 0.416], ["O", 0.9879, 0.806, 0.1887], ["O", 0.2943, 0.3517, 0.0422], ["O", 0.7252, 0.0971, 0.0125], ["O", 0.8815, 0.2806, 0.1173], ["O", 0.1904, 0.6644, 0.1995], ["O", 0.5159, 0.1253, 0.4644], ["O", 0.8352, 0.9031, 0.6819], ["O", 0.3099, 0.1268, 0.7269], ["O", 0.7739, 0.5599, 0.4415], ["O", 0.6681, 0.0144, 0.7657], ["O", 0.5171, 0.1219, 0.8766], ["O", 0.5086, 0.2667, 0.0486], ["O", 0.5898, 0.939, 0.9678], ["Si", 0.8385, 0.5403, 0.3214], ["O", 0.993, 0.1882, 0.5363], ["O", 0.6886, 0.5966, 0.6651], ["Si", 0.1787, 0.638, 0.586], ["O", 0.5538, 0.0719, 0.1324], ["O", 0.8263, 0.7471, 0.0563], ["O", 0.2057, 0.5253, 0.6567], ["O", 0.9688, 0.509, 0.337], ["O", 0.2738, 0.0507, 0.3083], ["O", 0.4728, 0.2121, 0.2708], ["O", 0.813, 0.3828, 0.804], ["O", 0.6979, 0.5491, 0.8789], ["O", 0.993, 0.6202, 0.1032], ["O", 0.1903, 0.4738, 0.312], ["O", 0.092, 0.0855, 0.7009], ["O", 0.1781, 0.5373, 0.0195], ["O", 0.5584, 0.9109, 0.4989], ["O", 0.091, 0.2667, 0.0802], ["Si", 0.9587, 0.9407, 0.2096], ["Si", 0.5558, 0.2075, 0.1612], ["O", 0.667, 0.0285, 0.3434], ["O", 0.6935, 0.9234, 0.1451], ["O", 0.2084, 0.2275, 0.8897], ["O", 0.8735, 0.9359, 0.8899], ["Si", 0.7693, 0.3496, 0.1483], ["O", 0.8447, 0.6609, 0.251], ["Si", 0.2195, 0.0453, 0.6653], ["Si", 0.7716, 0.0243, 0.6772], ["Si", 0.6154, 0.032, 0.4692], ["P", 0.0242, 0.2568, 0.4295], ["O", 0.5301, 0.3372, 0.4363], ["O", 0.1127, 0.5982, 0.4736], ["O", 0.2545, 0.9182, 0.7016], ["O", 0.1324, 0.1966, 0.3833], ["Si", 0.7198, 0.9204, 0.2796], ["O", 0.4634, 0.9194, 0.7874], ["O", 0.3331, 0.7282, 0.8009], ["Si", 0.1837, 0.8859, 0.0021], ["Si", 0.3257, 0.4629, 0.6495], ["O", 0.0716, 0.013, 0.2376]]}, "structure_after_r2scan": {"lattice_angstrom": [[12.265, -0.597, 0.267], [-0.597, 11.665, 0.187], [0.267, 0.187, 11.864]], "sites_fractional": [["Si", 0.7187, 0.4213, 0.9031], ["O", 0.2111, 0.9302, 0.1298], ["O", 0.7489, 0.4182, 0.0341], ["O", 0.3916, 0.5338, 0.7336], ["O", 0.5094, 0.6821, 0.4832], ["O", 0.0879, 0.9762, 0.9556], ["Si", 0.0832, 0.4927, 0.3986], ["P", 0.9128, 0.6981, 0.1496], ["O", 0.2741, 0.3385, 0.6995], ["Si", 0.61, 0.779, 0.4536], ["O", 0.5382, 0.6808, 0.8036], ["O", 0.0769, 0.375, 0.478], ["Si", 0.2061, 0.2544, 0.0403], ["O", 0.2923, 0.9171, 0.9268], ["O", 0.2309, 0.1509, 0.127], ["O", 0.6187, 0.3278, 0.8799], ["O", 0.7324, 0.7659, 0.8215], ["Si", 0.1309, 0.6535, 0.0857], ["O", 0.8647, 0.1251, 0.7062], ["O", 0.2127, 0.0483, 0.544], ["Si", 0.3051, 0.5043, 0.0407], ["Si", 0.9462, 0.4025, 0.8008], ["O", 0.7327, 0.0625, 0.5431], ["O", 0.1342, 0.7638, 0.0012], ["Si", 0.5113, 0.2462, 0.9164], ["Si", 0.4118, 0.6323, 0.8234], ["O", 0.7891, 0.4219, 0.2536], ["O", 0.6406, 0.8013, 0.3193], ["O", 0.939, 0.7523, 0.7856], ["O", 0.6674, 0.2513, 0.1788], ["O", 0.3646, 0.1953, 0.4461], ["O", 0.8421, 0.9201, 0.289], ["O", 0.9648, 0.1521, 0.9422], ["O", 0.3592, 0.4971, 0.5257], ["Si", 0.2976, 0.2476, 0.7997], ["Si", 0.3296, 0.8745, 0.8037], ["O", 0.3503, 0.5427, 0.1608], ["O", 0.349, 0.643, 0.349], ["O", 0.3004, 0.705, 0.5513], ["Si", 0.2708, 0.5896, 0.2561], ["Si", 0.6625, 0.6473, 0.7914], ["O", 0.9983, 0.3065, 0.7226], ["Si", 0.1878, 0.0375, 0.206], ["O", 0.9856, 0.3799, 0.9267], ["O", 0.0959, 0.7158, 0.6516], ["O", 0.7215, 0.744, 0.5056], ["Si", 0.5571, 0.998, 0.8359], ["P", 0.4867, 0.217, 0.3999], ["O", 0.9696, 0.2443, 0.3429], ["O", 0.9171, 0.9873, 0.0913], ["P", 0.6475, 0.0044, 0.0471], ["Si", 0.8476, 0.8416, 0.794], ["Si", 0.9733, 0.2698, 0.0147], ["Si", 0.3835, 0.6308, 0.4773], ["O", 0.9815, 0.5331, 0.7532], ["Si", 0.9752, 0.6604, 0.6973], ["O", 0.8944, 0.6534, 0.5924], ["O", 0.412, 0.293, 0.8509], ["Si", 0.9904, 0.1755, 0.6797], ["Si", 0.7697, 0.6292, 0.5538], ["Si", 0.9627, 0.0139, 0.9636], ["O", 0.3886, 0.567, 0.9453], ["Si", 0.2485, 0.1198, 0.4288], ["O", 0.9869, 0.8041, 0.1965], ["O", 0.2934, 0.3662, 0.0462], ["O", 0.7282, 0.0947, 0.9976], ["O", 0.8766, 0.2753, 0.1095], ["O", 0.1999, 0.6838, 0.1968], ["O", 0.5407, 0.1195, 0.4664], ["O", 0.8296, 0.909, 0.674], ["O", 0.2985, 0.1286, 0.7348], ["O", 0.7727, 0.5392, 0.4502], ["O", 0.6631, 0.016, 0.7514], ["O", 0.5189, 0.1182, 0.8746], ["O", 0.4911, 0.246, 0.0533], ["O", 0.5863, 0.9308, 0.9554], ["Si", 0.8398, 0.522, 0.3312], ["O", 0.0075, 0.1785, 0.5421], ["O", 0.6933, 0.5955, 0.668], ["Si", 0.1784, 0.6422, 0.5843], ["O", 0.5543, 0.0525, 0.1221], ["O", 0.847, 0.7281, 0.0561], ["O", 0.1923, 0.528, 0.6609], ["O", 0.9651, 0.5042, 0.3526], ["O", 0.2553, 0.04, 0.3208], ["O", 0.4766, 0.1777, 0.2741], ["O", 0.8138, 0.3904, 0.8132], ["O", 0.6829, 0.5482, 0.8818], ["O", 0.0018, 0.6128, 0.1221], ["O", 0.1802, 0.4857, 0.3032], ["O", 0.0837, 0.0906, 0.7178], ["O", 0.184, 0.5485, 0.0256], ["O", 0.5785, 0.901, 0.5021], ["O", 0.0852, 0.2798, 0.0807], ["Si", 0.9523, 0.9362, 0.2087], ["Si", 0.5503, 0.1872, 0.156], ["O", 0.6727, 0.0257, 0.3298], ["O", 0.6902, 0.9155, 0.1312], ["O", 0.2094, 0.2249, 0.9063], ["O", 0.8857, 0.94, 0.8803], ["Si", 0.7725, 0.3422, 0.1449], ["O", 0.8449, 0.6438, 0.2562], ["Si", 0.2035, 0.0442, 0.681], ["Si", 0.7716, 0.0282, 0.6679], ["Si", 0.6331, 0.0292, 0.4618], ["P", 0.0459, 0.2506, 0.4332], ["O", 0.5386, 0.3325, 0.4134], ["O", 0.119, 0.6027, 0.4708], ["O", 0.2373, 0.9173, 0.72], ["O", 0.1614, 0.2113, 0.4003], ["Si", 0.7128, 0.915, 0.2658], ["O", 0.4555, 0.9288, 0.777], ["O", 0.3332, 0.7354, 0.8059], ["Si", 0.1796, 0.8985, 0.0028], ["Si", 0.3056, 0.4691, 0.654], ["O", 0.0581, 0.0161, 0.2482]]}, "run_times": ["r²SCAN and HSE06 on the channel's crystal in our DFT code (8 atoms): 40 s on 16 vCPUs (AMD EPYC).", "melt, quench and vibrations of the glass with PET-MAD, 6 runs (116 atoms): 1,612 to 3,331 s each on 4 vCPUs (AMD EPYC, Intel Xeon).", "r²SCAN relaxation of the glass in our DFT code, 6 runs (116 atoms): 200 to 483 s each on 16 vCPUs (AMD EPYC).", "levels of the glass in our DFT code, once with HSE06 and twice with dielectric-dependent PBE0, 6 runs (116 atoms): 255 to 432 s each on 16 vCPUs (AMD EPYC, Intel Xeon).", "melt and quench of the insulator on the channel with PET-MAD, 10 runs (235 atoms): 548 to 1,194 s each on 16 vCPUs (AMD EPYC, Intel Xeon).", "r²SCAN relaxation of the stack in our DFT code, 10 runs (235 atoms): 159 to 817 s each on 16 vCPUs (AMD EPYC, Intel Xeon)."]}